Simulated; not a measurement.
{"formula": "Ru2TaSi", "space_group": "I4/mmm", "property": "Mössbauer parameters", "of": {"nucleus": "99Ru"}, "method": {"name": "r²SCAN", "program": "dft", "known_error": "In our tests its isomer shifts missed 11 measured ones by 0.06 mm/s on average, of a range of 1.9."}, "notes": ["The parameters are for atoms at rest. Velocities are for the γ ray of 89.4 keV. The coupling is eQVzz, for the excited level's tabulated quadrupole moment Q of +231 mb (Stone, IAEA, INDC(NDS)-0833, 2021).", "The isomer shift is against Ru metal, from the density at the nucleus by a straight line that is fitted to the measured shifts of 11 sites. Four of those are complex ions, which we calculated in salts of our own choice. We haven't compared this nucleus's calculated couplings with measured ones.", "Spin–orbit coupling is left out, which can move the gradients at and beside Ta. In our tests it moved some heavy elements' by next to nothing, and Bi's in Bi₂Se₃ by over half."], "values": {"sites": {"Ru": {"isomer_shift_mm_per_s": -0.33, "quadrupole_coupling_mm_per_s": 0.24, "Vzz_1e21_V_per_m2": 3.12, "asymmetry": 0, "Vzz_axis": "along c"}}}, "structure": {"cell": {"a": 4.126, "c": 6.664}, "sites": [["Ru", "4d", 0, 0.5, 0.25], ["Ta", "2a", 0, 0, 0], ["Si", "2b", 0, 0, 0.5]], "relaxed_in": "r²SCAN", "starting_structure": "a calculated one from the Materials Project"}, "ground_state": {"method": "r²SCAN", "program": "dft", "energy_above_hull_meV_per_atom": 42, "magnetic_order": "none"}, "notes_on_the_results": {"notes": ["By Löwdin's projections, Ru's d orbitals hold 7.47 electrons, and dxy + dx²−y² − (dxz + dyz)/2 − dz² is −0.10, with z along the axis of Vzz. These counts move charge from anions to cations, so they compare only between sites with like neighbours, and to about 0.03 electron. A positive imbalance makes Vzz more positive, but uneven p orbitals, which aren't counted, often outweigh it.", "The remaining notes are on the crystal's structure and ground state.", "The crystal's relaxation began in space group Fm-3m with 4 atoms in the primitive cell, and didn't keep that symmetry."]}, "run_times": {"this_property": ["r²SCAN single point with electric field gradients, 2 runs (4 atoms): 33 s (20×20×20 k-mesh) and 63 s (18,000 k-points) on 4 vCPUs (Intel Xeon).", "r²SCAN single point (4 atoms, 3,888 k-points): 26 s on 4 vCPUs (Intel Xeon).", "Together these used 8.1 vCPU-minutes."]}}